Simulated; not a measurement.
{"formula": "Sm2O2(CN2)", "space_group": "P-3m1", "property": "point defect", "of": {"defect": "interstitial H"}, "method": {"name": "r²SCAN supercell at one k-point, searched from several starting structures in PBEsol, corrected for its size, and set against HSE06's band edges", "program": "VASP 6.6.1, with our DFT code for the band edges and the permittivity, and pydefect 0.10.1 for the correction", "known_error": "Hydrogen's levels were 0.07 eV from measured ones on average in eight semiconductors, though in wide gaps it came out deep where a shallow state is also seen; formation energies were 0.5 eV off for Schottky and Frenkel pairs, nearly all in halides, and a like calculation of neutral oxygen vacancies was 0.8 eV off."}, "notes": ["Charges from +1 to −1 were calculated, in a supercell of 63 atoms whose images lie 10.6 Å apart. There, at one mean-value k-point, away from Γ, VASP relaxed eleven defect structures with PBEsol, and then, with r²SCAN, the best at each charge that the defect held. A relaxation stops, often at its first step in the second functional, once it is predicted to gain under 4 meV more in the first or 8 meV in the second, and that gain is counted. One that runs out of steps may have up to 50 meV left. The size correction (after Kumagai and Oba) uses a static permittivity of 10.5 to 12.1 by axis.", "Aligned by the mean electrostatic potential, HSE06's valence-band top lies 0.54 eV below r²SCAN's, and its conduction-band bottom 0.29 eV above r²SCAN's, whose gap is 4.22 eV with the supercell's settings. The 4f electrons of Sm are held in the core, so any band edge, level or trapping that they would bring is left out. Unless it is said below, a deep level stays put while those edges move, so its depth changes by that edge's shift.", "Only its likeliest places were calculated, so a lower one may have been missed. Only the nearest neighbours are listed, so longer bonds may be left out. HSE06 often makes so wide a gap too narrow, by a few tenths of an eV or, in the widest, by over 2 eV, so levels may lie further from one edge or both than is given, and one just inside the true gap may be missed. The edges' error also passes into the formation energies of charged states, and of those with a shallow or localised carrier.", "The remaining notes are on the crystal's structure and ground state.", "Sm is calculated as trivalent, with its 4f electrons held in the core, so their moment and levels are left out. Its PAW file is pslibrary's, regenerated with an added f projector that was set by agreement with VASP.", "Sm's empty 4f level may really lie below the conduction band, and narrow the gap.", "The gap in r²SCAN is usually too narrow, unless a real 4f level lies inside it."], "values": {"host_band_gap_eV": 5.05, "stable_charges": [1, -1], "transition_levels": [{"charges": "+1/-1", "above_valence_band_eV": 2.76, "below_conduction_band_eV": 2.28}], "formation_energy_with_fermi_level_at_valence_band_top_eV": {"+1": -0.83, "-1": 4.7}, "formation_energy_with_fermi_level_in_mid_gap_eV": 1.7, "growth_for_these_energies": {"favours_the_defect": "most", "chemical_potentials_from_elements_at_0_K_eV": {"H": -0.71}, "in_equilibrium_with": ["H₂ gas at 1000 K and 1 bar"]}}, "structure": {"cell": {"a": 3.828, "c": 8.269}, "sites": [["Sm", "2d", "1/3", "2/3", 0.3207], ["C", "1a", 0, 0, 0], ["O", "2d", "1/3", "2/3", 0.6031], ["N", "2c", 0, 0, 0.1485]], "relaxed_in": "r²SCAN", "starting_structure": "a calculated one from the Materials Project"}, "ground_state": {"method": "r²SCAN", "program": "our DFT code", "energy_above_hull_meV_per_atom": 0, "magnetic_order_without_4f_moments": "none"}, "notes_on_the_results": {"notes": ["The level (+1/−1) takes more than one electron at once (negative U), and there the charge 0 lies 1.00 eV higher.", "At a charge of +1, it has 1 O at 0.98 Å. At a charge of −1, it has 6 O at 2.46 Å, 6 Sm at 2.59 Å and 2 N at 2.90 Å.", "With the Fermi level at the valence-band top, the formation energy is 2.94 eV at a charge of 0. By these runs that charge is never stable.", "H₂ is taken as no richer than at 1000 K and 1 bar, and all else is at 0 K. Steam and hydrogen's other gaseous compounds are counted only as solids at 0 K, so in a crystal that hydrogen reduces easily the true formation energy is higher. With the Fermi level less than 0.83 eV above the valence-band top, or less than 0.35 eV below the conduction-band bottom, its energy is below zero, so it would form until it had pushed the Fermi level back."]}, "run_times": {"this_property": ["Our DFT code, r²SCAN single point (7 atoms, 108 k-points): 4 s on 4 vCPUs (Intel Xeon).", "Our DFT code, HSE06 single point with band energies (7 atoms, 75 k-points, bands at 2 k-points): 15 s on 16 vCPUs (Intel Xeon).", "Our DFT code, r²SCAN single point with band energies (7 atoms, 243 k-points, bands at 4 k-points): 6 s on 4 vCPUs (Intel Xeon).", "Our DFT code, r²SCAN DFPT Γ-point phonons, permittivity and Born charges with their ground state (7 atoms, 108 k-points, 144-point k-mesh for the field's response in a reduced basis, 400-point k-mesh for the sum of the electric susceptibility): 2.1 min on 4 vCPUs (AMD EPYC).", "pydefect, finite-size charge corrections, 13 runs: 2 s each on 4 vCPUs (Intel Xeon), summing to 26 s.", "Its runs, timed or not, include those on the perfect crystal, and any on an element, but not those behind its hull of competing phases."]}}